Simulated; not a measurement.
{"formula": "In6TeO12", "space_group": "R-3", "property": "point defect", "of": {"defect": "interstitial In"}, "method": {"name": "DD-RSH-CAM supercell at one k-point, with the atoms held where r²SCAN left them after a search in PBEsol, and corrected for its size", "program": "VASP 6.6.1, with our DFT code for the band gap and the permittivities, and pydefect 0.10.1 for the correction", "known_error": "This sort of defect wasn't checked systematically, but donors' levels deeper than 0.1 eV were 0.4 eV from measured ones on average, and anion vacancies' 0.2 eV."}, "notes": ["Charges from +3 to +1 were calculated, in a supercell of 76 atoms whose images lie 9.5 Å apart. There, at one mean-value k-point, away from Γ, VASP relaxed seven defect structures with PBEsol, and then, with r²SCAN, the best at each charge that the defect held. A relaxation stops, often at its first step in the second functional, once it is predicted to gain under 4 meV more in the first or 8 meV in the second, and that gain is counted. One that runs out of steps may have up to 50 meV left. The size correction (after Kumagai and Oba) uses a static permittivity of 14.0 to 15.0 by axis.", "VASP then ran DD-RSH-CAM on three of the defect's structures and on the perfect cell, with the atoms held. Those are the states that were stable in r²SCAN or might become so, and the hybrid hasn't tested any other charge. The valence-band top is the perfect cell's highest level, moved by r²SCAN's step from its k-point to the true top, and the gap of 3.9 eV is DD-RSH-CAM's by our DFT code. These values leave out spin–orbit coupling, which hardly changes the ground state's gap. DD-RSH-CAM's share of exact exchange falls from 100% at short range to 23% at long range, which is the inverse of the crystal's electronic permittivity, and is half way between at 0.3 Å.", "Only its likeliest places were calculated, so a lower one may have been missed. Only the nearest neighbours are listed, so longer bonds may be left out.", "The remaining notes are on the crystal's structure and ground state.", "The gap of an oxide of Zn, Cd, In or tetravalent Sn in r²SCAN is often half the real one."], "caution": "Some of these results are doubtful; see the notes after them.", "values": {"host_band_gap_eV": 3.94, "stable_charges": [3, 2, 1, 0], "further_charges_may_be_stable": true, "transition_levels": [{"charges": "+3/+2", "above_valence_band_eV": 3.82, "below_conduction_band_eV": 0.12, "kind": "shallow donor"}, {"charges": "+2/+1", "above_valence_band_eV": 3.89, "below_conduction_band_eV": 0.06, "kind": "shallow donor"}, {"charges": "+1/0", "above_valence_band_eV": 3.93, "below_conduction_band_eV": 0.01, "kind": "shallow donor"}]}, "structure": {"cell": {"a": 9.479, "c": 9.016}, "sites": [["In", "18f", 0.0361, 0.2507, 0.6447], ["Te", "3a", 0, 0, 0], ["O", "18f", 0.0221, 0.2207, 0.3962], ["O", "18f", 0.0272, 0.1839, 0.8842]], "relaxed_in": "r²SCAN", "starting_structure": "a calculated one from the Materials Project"}, "ground_state": {"method": "r²SCAN", "program": "our DFT code", "energy_above_hull_meV_per_atom": 4, "magnetic_order": "none"}, "notes_on_the_results": {"notes": ["As the Fermi level rises through the gap, the defect's charge goes from +3 to +2, then +1, then 0. (+3/+2) is shallow: no deeper state of its electron was found, and a hydrogen-like model with a calculated band mass of 0.22 free-electron masses binds it by roughly 0.12 eV. (+2/+1) is shallow: no deeper state of its electron was found, and a hydrogen-like model with a calculated band mass of 0.22 free-electron masses binds it by roughly 0.055 eV. (+1/0) is shallow: no supercell had that charge, and a hydrogen-like model with a calculated band mass of 0.22 free-electron masses binds it by roughly 0.014 eV. No negative state was found to be stable in the gap.", "Counting from the valence-band top, the study from r²SCAN's energies, in HSE06's gap of 2.9 eV, has (+3/+2) shallow, about 0.12 eV from the conduction-band bottom by a hydrogen-like model; (+2/+1) shallow, about 0.055 eV from the conduction-band bottom by a hydrogen-like model; (+1/0) shallow, about 0.014 eV from the conduction-band bottom by a hydrogen-like model.", "At a charge of +3, it has 6 O at 2.13 Å.", "No run was made at a charge of 0, so a deeper state there isn't ruled out. No run was made at a negative charge, since the search stops where PBEsol shows no level of the defect's own for more electrons, so such a state isn't ruled out.", "A shallow level's depth isn't the hybrid's own, since the model takes its mass and permittivity from the study in r²SCAN. In our tests on nine oxides of Zn, Cd or main-group metals, DD-RSH-CAM's gap was always wider than the measured one, by 0.7 eV on average. So this gap may be too wide, and levels may lie nearer one edge or both than is given."]}, "run_times": {"this_property": ["Our DFT code, r²SCAN DFPT permittivity and Born charges with their ground state (19 atoms, 81 k-points, further k-points of its own for the field's response): 46 s on 16 vCPUs (AMD EPYC).", "Our DFT code, RPA@r²SCAN dielectric matrix at one q-point with its ground state (19 atoms, 4 k-points, 976 empty bands, 150 eV screening cutoff): 17 s on 16 vCPUs (AMD EPYC).", "Our DFT code, DD-RSH-CAM single point (19 atoms, 54 k-points): 69 s on 16 vCPUs (AMD EPYC).", "Our DFT code, DD-RSH-CAM's screened stand-in single point with band energies (19 atoms, 54 k-points, bands at 2 k-points): 1.7 min on 16 vCPUs (AMD EPYC).", "Our DFT code, HSE06 single point with band energies (19 atoms, 54 k-points, bands at 2 k-points): 71 s on 16 vCPUs (AMD EPYC).", "Our DFT code, r²SCAN single point with band energies (19 atoms, 100 k-points, bands at 4 k-points): 13 s on 4 vCPUs (AMD EPYC).", "Our DFT code, r²SCAN DFPT Γ-point phonons, permittivity and Born charges with their ground state (19 atoms, 81 k-points, further k-points of its own for the field's response): 58 s on 16 vCPUs (AMD EPYC).", "pydefect, finite-size charge corrections, 13 runs: 2 to 3 s each on 4 vCPUs (AMD EPYC), summing to 32 s.", "Its runs, timed or not, include those on the perfect crystal, and the semilocal search for the defect's structures."]}}